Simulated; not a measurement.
{"formula": "Bi2WO6", "space_group": "Pca2_1", "property": "point defect", "of": {"defect": "W on Bi's site", "site": ["Bi", "4a", 0.0242, 0.5768, 0.4917]}, "method": {"name": "r²SCAN supercell at one k-point, searched from several starting structures in PBEsol, relaxed in VASP, given its energies by single points in our DFT code, corrected for its size, and set against HSE06's band edges", "program": "VASP 6.6.1 for the supercells' structures, with our DFT code for their energies, our DFT code for the band edges and the permittivity, and pydefect 0.10.1 for the correction", "known_error": "This sort of defect wasn't checked systematically, but donors' levels deeper than 0.1 eV were 0.4 eV from measured ones on average, and anion vacancies' 0.6 eV; formation energies were 0.5 eV off for Schottky and Frenkel pairs, nearly all in halides, and a like calculation of neutral oxygen vacancies was 0.8 eV off. All those tests but the oxygen vacancies' had VASP's energies for the supercells, and not our DFT code's. The cells weren't relaxed again in our DFT code, which would usually change the energies only slightly. A capture's relaxation and emission peak are more sensitive to that."}, "notes": ["Charges from +3 to +1 were calculated, in a supercell of 144 atoms whose images lie 11.0 Å apart. There, at one mean-value k-point, away from Γ, VASP relaxed nine defect structures with PBEsol, and then, with r²SCAN, the best at each charge that the defect held. A relaxation stops, often at its first step in the second functional, once it is predicted to gain under 4 meV more in the first or 8 meV in the second, and that gain is counted. One that runs out of steps may have up to 50 meV left. The size correction (after Kumagai and Oba) uses a static permittivity of 34 to 49 by axis. Of two sites it is on the one that is lowest at a charge of +3, by 0.01 eV in PBEsol. Its other charges were started only there, and on another site its levels may differ.", "Where W has a partly filled d or f shell, its levels are less sure, since r²SCAN misplaces such a shell.", "Each charge's spin was chosen at a k-point that splits degenerate levels, and in PBEsol unless another came close there, so a higher one may be the true one. Only the nearest neighbours are listed, so longer bonds may be left out. In such a compound of Bi and W, HSE06's gap may be too wide as well as too narrow, and the levels' depths err with it. The edges' error also passes into the formation energies of charged states, and of those with a shallow or localised carrier."], "caution": "Some of these results are doubtful; see the notes after them.", "structure": {"cell": {"a": 5.48, "b": 16.569, "c": 5.5}, "sites": [["Bi", "4a", 0.0228, 0.0768, 0], ["Bi", "4a", 0.0242, 0.5768, 0.4917], ["W", "4a", -0.0042, 0.7503, 0.0297], ["O", "4a", 0.0701, 0.1422, 0.6092], ["O", "4a", 0.0755, 0.643, 0.0977], ["O", "4a", 0.2149, 0.7694, 0.7952], ["O", "4a", 0.2283, 0.2688, 0.8498], ["O", "4a", 0.2356, 1.0003, 0.2863], ["O", "4a", 0.2352, 0.5005, 0.7766]], "relaxed_in": "r²SCAN", "starting_structure": "a measured one from the Crystallography Open Database"}, "values": {"host_band_gap_eV": 3.35, "stable_charges": [3, 2, 1], "further_charges_may_be_stable": true, "transition_levels": [{"charges": "+3/+2", "above_valence_band_eV": 2.68, "below_conduction_band_eV": 0.67, "kind": "electron localised at the defect"}, {"charges": "+2/+1", "above_valence_band_eV": null, "below_conduction_band_eV": null}], "formation_energy_with_fermi_level_at_valence_band_top_eV": {"+3": -5.91, "+2": -3.23, "+1": null}, "formation_energy_with_fermi_level_in_mid_gap_eV": -0.88, "growth_for_these_energies": {"favours_the_defect": "most", "chemical_potentials_from_elements_at_0_K_eV": {"W": -2.02, "Bi": 0.0}, "in_equilibrium_with": ["elemental Bi", "solid Bi₂W₂O₉ from the Materials Project"]}, "opposite_growth": {"chemical_potentials_from_elements_at_0_K_eV": {"W": -6.88, "Bi": -1.56}, "in_equilibrium_with": ["O₂ gas at 1000 K and 1 bar", "solid Bi₂O₃ from the Materials Project"], "adds_to_formation_energy_eV": 3.3}, "unpaired_electrons": {"+3": 0, "+2": 1}, "capture_of_a_carrier": {"charge_before": 2, "captures": "hole", "zero_phonon_line_eV": 2.68, "relaxation_energy_eV": 0.85, "mean_phonon_energy_meV": 66, "huang_rhys_factor": null, "classical_barrier_to_nonradiative_capture_eV": 0.99, "emission_peak_if_radiative_eV": 1.83, "emission_width_at_300_K_eV": 0.6}}, "ground_state": {"method": "r²SCAN", "program": "our DFT code", "energy_above_hull_meV_per_atom": 0, "magnetic_order": "none"}, "notes_on_the_results": {"notes": ["Aligned by the mean electrostatic potential, HSE06's valence-band top lies 0.54 eV below r²SCAN's, and its conduction-band bottom 0.33 eV above r²SCAN's, whose gap is 2.48 eV with the supercell's settings. These values leave out spin–orbit coupling, which narrows the ground state's gap by 0.03 eV. Unless it is said below, a deep level stays put while those edges move, so its depth changes by that edge's shift.", "The formation energies and levels are from single points in our DFT code with r²SCAN, at the same k-point, on the structures that VASP relaxed: the perfect cell's and the defect's at charges of +3, +2 and +1, and also as the trapped electron distorts it. The elements' energies are our DFT code's too, as the chemical potentials are. The structures, the spins, the orbitals that decide which states count, the band masses and the relaxation that follows a capture are VASP's. So are r²SCAN's own gap and band edges above, and the energy by which the perfect crystal traps a carrier, which therefore compares only roughly with the energies here.", "At the level (+3/+2) the electron is localised on a single W (one with 6 O neighbours). Its energy is taken from the orbital that it fills, in the distorted cell with that orbital empty, since r²SCAN would spread it out, and moves with the conduction-band bottom from r²SCAN to HSE06. The level (+2/+1) isn't given: a further electron may well be held like the one before it, but this method can't show how deeply. It isn't known whether the defect can turn negative.", "At a charge of +3, it has 6 O at 1.82 to 2.08 Å, where Bi had 6 O at 2.18 to 2.57 Å, and lies 0.4 Å off the site, and 3 O atoms have moved 0.6 to 0.8 Å towards the defect's site. At a charge of +2 the defect has the localised electron. 69% of its orbital is on one W, with 7% on one O nearby. The W's 6 bonds to O, of 1.82 to 2.08 Å, change by between −0.11 and +0.46 Å.", "At a charge of +2 the defect can capture a hole from the valence-band top, which frees 2.68 eV. The atoms then move, by 5.7 amu^½ Å in mass-weighted distance, and give 0.85 eV to phonons, so the emission peaks at 1.83 eV. Of that relaxation, 0.28 eV is the correction for the cell's size, mostly for the ions' polarisation beyond it. The motion and its forces are only those within the cell. By the forces that set off that motion, the phonons' mean energy is 66 meV, and so the Huang–Rhys factor is 13. That makes the band 0.56 eV wide at half its height in the cold, and 0.60 eV at 300 K. The two states' parabolas cross 0.99 eV up, which is the classical barrier to capture without light. Any error in HSE06's gap passes into these energies. Stiff modes rule the phonons' mean energy, and far softer ones the atoms' motion, so that Huang–Rhys factor can't be trusted. This isn't the light of a transition within W's own d or f shells, which wasn't calculated. The hole is taken from its band's edge, though by this method it first traps itself in this crystal, by 0.32 eV, which would lower the zero-phonon line by as much. In our tests in GaN, this method's emission peaks were 0.15 to 0.9 eV too low.", "These further numbers aren't settled. A state at a charge of +1 isn't counted, since this method can't put a further, loosely held electron on the same footing as the trapped first one. If it is counted, then by r²SCAN's own states, at +3, +2 and +1, without the trapped one, the metastable (+2/+1) lies 0.31 eV below the conduction-band bottom, and (+3/+1) lies 0.27 eV below the conduction-band bottom. A carrier in a wide orbital is counted from its band edge there, and moves with it from r²SCAN to HSE06. The energy of so spread an electron depends on the cell. At its one k-point, the perfect crystal's lowest empty level lies 0.06 eV above the conduction-band bottom.", "Whether the perfect crystal traps an electron as deeply isn't known. Whether a charge more negative than +1 is stable isn't known, since that turns on an energy that this method can't give.", "These numbers aren't settled, and are only for information. With the Fermi level at the valence-band top, the formation energy came out at 0.03 eV or less at a charge of +1 and 3.36 eV or less at 0. A bound isn't a run's energy, but that of the next charge with a weakly bound carrier added.", "O₂ is taken as no richer than at 1000 K and 1 bar, and all else is at 0 K. With the Fermi level less than 1.97 eV above the valence-band top its energy is below zero, so it would form until it had pushed the Fermi level back.", "The remaining notes are on the crystal's structure and ground state.", "Without spin–orbit coupling, a wide gap in r²SCAN of an oxide of Bi is typically within about 10% of the measured edge of absorption."]}, "run_times": {"this_property": ["Our DFT code, r²SCAN single point, 6 runs: from 54 s (36 atoms, 18 k-points) to 4.7 min (144 atoms, 1 k-point, charged cell) on 4 vCPUs (Intel Xeon), summing to 16 min.", "Our DFT code, HSE06 single point with band energies (36 atoms, 18 k-points, bands at 1 k-point): 3.6 min on 16 vCPUs (AMD EPYC).", "Our DFT code, r²SCAN single point with band energies, 2 runs (36 atoms, 36 k-points): 41 s (bands at 4 k-points) and 55 s (bands at 14 k-points) on 4 vCPUs.", "Our DFT code, r²SCAN DFPT Γ-point phonons, permittivity and Born charges with their ground state (36 atoms, 32 k-points, further k-points of its own for the field's response): 10 s on one H100 GPU.", "pydefect, finite-size charge corrections, 21 runs: 2 to 7 s each on 4 vCPUs, summing to 68 s.", "Its runs, timed or not, include those on the perfect crystal, and any on an element, but not those behind its hull of competing phases."]}}